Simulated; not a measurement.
{"formula": "Li6Nb2O7", "space_group": "P-1", "property": "point defect", "of": {"defect": "O vacancy", "site": ["O", "2i", 0.0015, 0.4837, 0.2298]}, "method": {"name": "HSE06 supercell at one k-point, with the atoms held where r²SCAN left them after a search in PBEsol, and corrected for its size", "program": "VASP 6.6.1, with our DFT code for the band gap and the permittivities, and pydefect 0.10.1 for the correction", "known_error": "Seven anion vacancies' levels were 0.5 eV from measured ones on average."}, "caution": "Some of these results are doubtful; see the notes after them.", "structure": {"cell": {"a": 5.154, "b": 5.253, "c": 5.937, "alpha": 85.35, "beta": 70.21, "gamma": 76.77}, "sites": [["Li", "2i", 0.2507, 0.5789, 0.4518], ["Li", "2i", 0.2565, 0.1155, 0.1548], ["Li", "2i", 0.3135, 0.1348, 0.688], ["Nb", "2i", 0.2732, 0.6286, 0.9397], ["O", "1a", 0, 0, 0], ["O", "2i", 0.0015, 0.4837, 0.2298], ["O", "2i", 0.4698, 0.7561, 0.1458], ["O", "2i", 0.4877, 0.7522, 0.6389]], "relaxed_in": "r²SCAN", "starting_structure": "a calculated one from the Open Quantum Materials Database"}, "values": {"host_band_gap_eV": 1.29, "stable_charges": null, "transition_levels": [{"charges": "+2/0", "above_valence_band_eV": null, "below_conduction_band_eV": null}, {"charges": "0/-1", "above_valence_band_eV": null, "below_conduction_band_eV": null}]}, "ground_state": {"method": "r²SCAN", "program": "our DFT code", "energy_above_hull_meV_per_atom": 66, "magnetic_order": "none"}, "notes_on_the_results": {"notes": ["By its imaginary polar vibration the perfect crystal would distort at 0 K, and these numbers are for the undistorted form.", "Charges from +2 to −2 were calculated, in a supercell of 90 atoms whose images lie 9.6 Å apart. There, at one mean-value k-point, away from Γ, VASP relaxed 14 defect structures with PBEsol, and then, with r²SCAN, the best at each charge that the defect held. A relaxation stops, often at its first step in the second functional, once it is predicted to gain under 4 meV more in the first or 8 meV in the second, and that gain is counted. One that runs out of steps may have up to 50 meV left. The size correction (after Kumagai and Oba) uses a static permittivity taken as 13 to over 200 by axis. In our DFT code's perturbation theory with r²SCAN a polar vibration is imaginary, at 50i cm⁻¹, so the crystal has no static permittivity of its own, and that vibration is taken as real and very soft. Of three sites it is on the one that is lowest at a charge of 0, by 0.28 and 0.66 eV in PBEsol. Its other charges were started only there, and on another site its levels may differ. Of the four sites that O has, only three were calculated.", "VASP then ran HSE06 on three of the defect's structures and on the perfect cell, with the atoms held. Those are the states that were stable in r²SCAN or might become so, and the hybrid hasn't tested any other charge. The valence-band top is the perfect cell's highest level, moved by r²SCAN's step from its k-point to the true top, and the gap of 1.3 eV is HSE06's by our DFT code.", "As the Fermi level rises through the gap, the defect's charge seems to go from +2 to 0, then −1. (+2/0) isn't settled: at a charge of +1, its electron might trap itself in so polar a crystal, and no distortion that would trap it was calculated. Whatever that state's energy, the charges +2 and 0 cross 0.64 eV above the valence-band top and 0.65 eV below the conduction-band bottom. The charge of 0 may not be stable at all, since the state at a charge of +1 may lie lower. (0/−1) isn't settled, and came out 1.12 eV above the valence-band top and 0.17 eV below the conduction-band bottom.", "Counting from the valence-band top, the study from r²SCAN's energies, in the same gap, has (+2/0) unsettled at 0.63 eV; (0/−1) at 1.03 eV.", "At a charge of 0, its 4 nearest Li (at first 1.95 to 2.28 Å away) move about 0.15 Å outwards, and its 2 nearest Nb (at first 2.04 to 2.19 Å away) move about 0.05 Å inwards. At a charge of −1, with one unpaired electron and 56% of the atoms' spin on one Nb, its 4 nearest Li (at first 1.95 to 2.28 Å away) move about 0.1 Å outwards, and its 2 nearest Nb (at first 2.04 to 2.19 Å away) move about 0.1 Å inwards. At a charge of +2, its 4 nearest Li (at first 1.95 to 2.28 Å away) move about 0.1 Å outwards, and its 2 nearest Nb (at first 2.04 to 2.19 Å away) move about 0.05 Å inwards.", "The remaining notes are on the crystal's structure and ground state.", "In r²SCAN, a gap as narrow as this crystal's is often half the real one, or less."]}, "run_times": {"this_property": ["Our DFT code, r²SCAN single point (15 atoms, 72 k-points): 6 s on 4 vCPUs (AMD EPYC).", "Our DFT code, HSE06 single point with band energies (15 atoms, 120 k-points, bands at 3 k-points): 2.5 min on 16 vCPUs (AMD EPYC).", "Our DFT code, r²SCAN single point with band energies (15 atoms, 144 k-points, bands at 4 k-points): 20 s on 4 vCPUs (Intel Xeon 6975P-C).", "Our DFT code, r²SCAN DFPT Γ-point phonons, permittivity and Born charges with their ground state (15 atoms, 280 k-points, further k-points of its own for the field's response): 3.1 min on 16 vCPUs (AMD EPYC).", "pydefect, finite-size charge corrections, 16 runs: 3 to 5 s each on 4 vCPUs, summing to 57 s.", "Its runs, timed or not, include those on the perfect crystal, and the semilocal search for the defect's structures."]}}